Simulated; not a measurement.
{"formula": "MgAl8", "space_group": "I4/mmm", "property": "plasma frequency and Fermi velocity", "method": {"name": "r²SCAN", "program": "The DFT code and BoltzTraP2 26.3.1", "known_error": "In our tests on 28 metals, its plasma frequencies missed the measured ones by 13% in the median and were mostly too high, most of all in the magnets Fe and FeSn, at 1.7 and 2.6 times the measured."}, "notes": ["The sums over the Fermi surface are at 300 K, without spin–orbit coupling. The plasma frequency is Drude's, unscreened. All electrons are taken to have one mean free path λ, which isn't calculated. Correlations that make electrons heavier are left out."], "caution": "Some of these results are doubtful; see the notes after them.", "values": {"plasma_frequency_eV": 10.2, "rms_fermi_velocity_1e5_m_per_s": 13.5, "resistivity_times_mean_free_path_1e-16_ohm_m2": 6.77, "lowest_plasma_frequency_eV": 10.13, "highest_plasma_frequency_eV": 10.34, "resistivity_times_mean_free_path_along_best_axis_1e-16_ohm_m2": 6.46, "resistivity_times_mean_free_path_along_worst_axis_1e-16_ohm_m2": 6.94}, "structure": {"cell": {"a": 8.591, "c": 4.031}, "sites": [["Mg", "2a", 0, 0, 0], ["Al", "8h", 0.3305, 0.3305, 0], ["Al", "8i", 0.3355, 0, 0]], "relaxed_in": "r²SCAN", "starting_structure": "a calculated one from the Alexandria database"}, "ground_state": {"method": "r²SCAN", "program": "dft", "energy_above_hull_meV_per_atom": 24, "magnetic_order": "none"}, "notes_on_the_results": {"notes": ["The plasma frequency is 10.13 eV in the ab plane and 10.34 along c, with a root mean square of 10.20. On their own k-mesh, these sums have 0.36 states per eV and atom at the Fermi level.", "The resistivity times λ is 6.94 × 10⁻¹⁶ Ω m² in the ab plane and 6.46 along c, with a harmonic mean of 6.77.", "A check of the slopes at some points suggests that the interpolation makes the plasma frequency about 4% too low."]}, "run_times": {"this_property": ["r²SCAN single point with band energies (9 atoms, 320 k-points, bands at 78 k-points): 8 s on 4 vCPUs (AMD EPYC).", "r²SCAN single point with band energies, 19 runs (9 atoms, 320 k-points): from 5 s (bands at 150 k-points) to 69 s (bands at 2,418 k-points) on 16 vCPUs, summing to 4.4 min.", "BoltzTraP2, band interpolation and Boltzmann transport, 5 runs (9 atoms, 7 bands): from 11 s (357 irreducible k-points) to 56 s (2,418 irreducible k-points) on 4 vCPUs (AMD EPYC), summing to 1.8 min.", "BoltzTraP2, band interpolation and Boltzmann transport, 2 runs (9 atoms, 7 bands): 3.8 min (7,017 irreducible k-points) and 24 min (14,322 irreducible k-points) on 32 vCPUs (Intel Xeon).", "Together these used 16 vCPU-hours."]}}